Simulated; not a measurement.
{"formula": "SrMgF4", "space_group": "P2_1", "property": "relaxed structure and ground state", "method": {"name": "r²SCAN+D4", "program": "dft", "in_general": "The crystal is relaxed with density functional theory in a plane-wave PAW code, using r²SCAN+D4, with spin. That is r²SCAN, a meta-GGA functional, with the D4 correction for dispersion forces. DFT starts from a learned potential's guess (PET-MAD or PET-OMat) where that lies near the starting structure, and from the starting structure too where the guess goes far. A few collinear magnetic orders are tried wherever a moment survives, and the relaxation keeps the starting symmetry unless such an order lowers it. All this is at 0 K, for perfectly ordered crystals, without zero-point energy, spin–orbit coupling or a Hubbard U. D4 adds an attraction between pairs of atoms, whose strength goes by their elements, their numbers of neighbours and their estimated charges, and a term for triples. For many elements the pairs' strength can change abruptly with the number of neighbours, which put steps of up to 40 meV per atom in the energies of their measured crystals as we scaled the cells. Such steps turned up with Be, Na, Mg, K, Ca, Cr, Mn, Fe, Co, Ni, Rb, Sr, Tc, Ru, Pd, In, Sn, Cs, Ba, Eu, Re, Os, Tl and Pb, though seldom with some of them. Smaller ones, of up to about 7 meV per atom, also turned up with some of the other elements, most often Mo and W."}, "notes": ["The dispersion term of r²SCAN+D4 can change abruptly with an atom's number of neighbours. As we scaled measured crystals' cells, this put steps of up to 29 meV per atom in the energies of some with Mg, and of up to 14 meV per atom in the energies of some with Sr. We didn't check this crystal or its elements' references for such a step. One could make its cell and energy wrong."], "values": {"volume_Å3_per_atom": 13.12, "density_g_per_cm3": 3.96, "formation_energy_eV_per_atom": -4.049, "band_gap_eV": 7.75, "least_direct_gap_eV": 7.75, "magnetic_order": "none"}, "structure": {"cell": {"a": 7.448, "b": 16.865, "c": 7.786, "beta": 105.01}, "sites": [["Sr", "2a", 0.1577, 0, 0.1633], ["Sr", "2a", 0.1529, 0.67, 0.6604], ["Sr", "2a", 0.1683, 0.3348, 0.6652], ["Sr", "2a", 0.1819, 0.68, 0.1679], ["Sr", "2a", 0.2163, 0.019, 0.6834], ["Sr", "2a", 0.2325, 0.3543, 0.1828], ["Mg", "2a", 0.326, 0.8597, 0.4562], ["Mg", "2a", 0.3256, 0.8571, 0.9557], ["Mg", "2a", 0.3321, 0.1937, 0.96], ["Mg", "2a", 0.3387, 0.1927, 0.4556], ["Mg", "2a", 0.3382, 0.5245, 0.4621], ["Mg", "2a", 0.3429, 0.5251, 0.9583], ["F", "2a", 0.0885, 0.92, 0.8705], ["F", "2a", 0.0954, 0.5838, 0.3862], ["F", "2a", 0.098, 0.9249, 0.4293], ["F", "2a", 0.1007, 0.2593, 0.9283], ["F", "2a", 0.1128, 0.2599, 0.3736], ["F", "2a", 0.1118, 0.5889, 0.9132], ["F", "2a", 0.1596, 0.7656, 0.4275], ["F", "2a", 0.1712, 0.1002, 0.4004], ["F", "2a", 0.172, 0.4334, 0.9028], ["F", "2a", 0.1768, 0.0991, 0.9393], ["F", "2a", 0.213, 0.4254, 0.4462], ["F", "2a", 0.2092, 0.7559, 0.9098], ["F", "2a", 0.2743, 0.1904, 0.6919], ["F", "2a", 0.2751, 0.8588, 0.1939], ["F", "2a", 0.3382, 0.5468, 0.7102], ["F", "2a", 0.3507, 0.5068, 0.2121], ["F", "2a", 0.3828, 0.8703, 0.7194], ["F", "2a", 0.3865, 0.2072, 0.2198], ["F", "2a", 0.4204, 0.9723, 0.4554], ["F", "2a", 0.4233, 0.968, 0.0053], ["F", "2a", 0.4315, 0.3055, 0.949], ["F", "2a", 0.4341, 0.634, 0.4461], ["F", "2a", 0.4519, 0.2981, 0.5259], ["F", "2a", 0.4523, 0.6299, 0.039]], "relaxed_in": "r²SCAN+D4", "starting_structure": "a measured one from the Crystallography Open Database", "before_relaxation": {"space_group": "P2_1", "cell": {"a": 7.493, "b": 16.925, "c": 7.825, "beta": 105.04}, "sites": [["Sr", "2a", 0.1619, 0, 0.1651], ["Sr", "2a", 0.1635, 0.6701, 0.6649], ["Sr", "2a", 0.1692, 0.3342, 0.6655], ["Sr", "2a", 0.1836, 0.6773, 0.1689], ["Sr", "2a", 0.2084, 0.0159, 0.6802], ["Sr", "2a", 0.2217, 0.3509, 0.1805], ["Mg", "2a", 0.329, 0.8571, 0.4579], ["Mg", "2a", 0.3296, 0.8553, 0.9568], ["Mg", "2a", 0.3317, 0.1908, 0.9597], ["Mg", "2a", 0.3367, 0.1904, 0.4568], ["Mg", "2a", 0.3366, 0.5228, 0.4621], ["Mg", "2a", 0.3408, 0.523, 0.9577], ["F", "2a", 0.0934, 0.9186, 0.8749], ["F", "2a", 0.0952, 0.5835, 0.3906], ["F", "2a", 0.0993, 0.922, 0.4246], ["F", "2a", 0.1006, 0.2561, 0.9221], ["F", "2a", 0.1079, 0.2565, 0.3804], ["F", "2a", 0.1103, 0.5874, 0.9095], ["F", "2a", 0.1631, 0.7637, 0.4274], ["F", "2a", 0.1717, 0.0972, 0.4035], ["F", "2a", 0.1715, 0.4314, 0.9036], ["F", "2a", 0.1778, 0.0958, 0.9344], ["F", "2a", 0.2035, 0.4248, 0.4416], ["F", "2a", 0.2036, 0.7564, 0.9114], ["F", "2a", 0.2838, 0.1893, 0.6962], ["F", "2a", 0.2872, 0.8586, 0.1963], ["F", "2a", 0.3337, 0.5418, 0.7102], ["F", "2a", 0.3437, 0.5101, 0.2099], ["F", "2a", 0.3753, 0.867, 0.719], ["F", "2a", 0.3776, 0.2042, 0.2174], ["F", "2a", 0.4252, 0.97, 0.4613], ["F", "2a", 0.4286, 0.966, 0.0008], ["F", "2a", 0.4302, 0.3029, 0.9537], ["F", "2a", 0.4351, 0.6329, 0.4534], ["F", "2a", 0.4467, 0.297, 0.5192], ["F", "2a", 0.4481, 0.6293, 0.0251]]}}, "measured": ["Measured at 298 K: a = 7.493 Å, b = 16.925 Å, c = 7.825 Å and β = 105.04° (Ishizawa et al., Acta Crystallographica C, 2001; COD 2012071). The relaxed volume is 1.4% smaller. In the measured cell, the relaxed fractional coordinates put every atom within 0.11 Å of its measured place."], "notes_on_the_results": {"notes": ["Relaxed SrMgF₄: space group P2_1, 72 atoms in the primitive cell, 13.12 Å³ per atom, 3.96 g/cm³", "Neighbours: Sr1 and Sr3 have 9 F at 2.38 to 2.68 Å. Sr2 has 10 F (7 at 2.37 to 2.62 and 3 at 3.06 to 3.37 Å) and 2 Mg at 3.38 and 3.41 Å [1 more F at 3.64 Å]. Sr4 and Sr5 have 10 F at 2.44 to 3.16 Å [more F from 3.39 Å]. Sr6 has 10 F at 2.41 to 2.91 Å. Mg1, Mg2, Mg3, Mg4, Mg5 and Mg6 have 6 F at 1.90 to 2.04 Å [MgF₆ octahedron, angles 77 to 102°]. F1, F2, F3, F4, F5, F6, F7, F8 and F9 have 1 Mg at 1.97 to 2.02 Å and 3 Sr at 2.44 to 2.63 Å. F10 has 1 Mg at 1.95 Å and 3 Sr (1 at 2.45, 1 at 2.49 and 1 at 2.92 Å). F11 and F12 have 1 Mg at 1.90 to 1.91 Å and 2 Sr at 2.37 to 2.44 Å. F13, F14 and F22 have 2 Mg at 1.94 to 2.02 Å (138 to 159° apart) and 2 Sr (1 at 2.53 to 2.59 and 1 at 2.92 to 3.09 Å). F15 and F24 have 2 Mg at 1.93 to 1.98 Å (141 to 158° apart) and 1 Sr at 2.47 to 2.61 Å. F16 has 2 Mg at 1.99 and 2.00 Å (162° apart) and 3 Sr (1 at 2.71, 1 at 3.12 and 1 at 3.16 Å). F17, F19, F20, F21 and F23 have 2 Mg at 1.93 to 2.04 Å (135 to 154° apart) and 2 Sr at 2.59 to 2.91 Å. F18 has 2 Mg at 1.97 Å (154° apart) and 2 Sr at 2.72 and 3.37 Å. The shortest Sr–Mg distance is 3.30 Å, Mg–Mg 3.67 Å and Sr–Sr 3.89 Å.", "Formation energy: −4.049 eV per atom, from fcc Sr (space group Fm-3m, ferromagnetic in r²SCAN+D4, unlike the real metal; the moments lower it by about 8 meV per atom), hcp Mg (space group P6_3/mmc) and F₂ molecules.", "Magnetism: no moments survive from a start with parallel spins.", "Band gap (r²SCAN+D4): 7.75 eV, direct, at Γ."]}, "run_times": {"this_calculation": ["The learned potential PET-MAD, first guess at the structure, which DFT may not use (72 atoms): 14 s on 4 vCPUs (Intel Xeon).", "r²SCAN+D4 single point, 2 runs (72 atoms): 47 s (12 k-points, spin-polarised) and 59 s (48 k-points) on 16 vCPUs (AMD EPYC).", "r²SCAN+D4 relaxation (72 atoms, 12 k-points, 4 steps): 35 s on 16 vCPUs (AMD EPYC).", "r²SCAN+D4 single point with band energies, 2 runs (72 atoms, 12 k-points): 28 s (bands at 5 k-points) and 1.8 min (bands at 42 k-points) on 16 vCPUs (AMD EPYC).", "Together these used 74 vCPU-minutes."]}}